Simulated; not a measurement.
{"formula": "FeCo4Al", "space_group": "C2/m", "property": "plasma frequency and Fermi velocity", "method": {"name": "r²SCAN", "program": "The DFT code and BoltzTraP2 26.3.1", "known_error": "In our tests on 28 metals, its plasma frequencies missed the measured ones by 13% in the median and were mostly too high, most of all in the magnets Fe and FeSn, at 1.7 and 2.6 times the measured."}, "notes": ["BoltzTraP2 interpolated the bands from 853 irreducible k-points. The sums over the Fermi surface are at 300 K, without spin–orbit coupling. The plasma frequency is Drude's, unscreened. All electrons are taken to have one mean free path λ, which isn't calculated. Correlations that make electrons heavier are left out.", "These are the figures of the magnetic order that is given, and can change much with that order.", "The remaining notes are on the crystal's structure and ground state.", "r²SCAN puts the magnetic metals Cr, Fe and Co too low in energy beside many of their compounds, so one that has been made can seem unstable, most of all where that element is among its competing phases.", "r²SCAN can give a metal moments that are too large, or that the real one lacks, and can choose the wrong order."], "structure": {"cell": {"a": 8.949, "b": 2.862, "c": 5.634, "beta": 108.23}, "sites": [["Fe", "2a", 0, 0, 0], ["Co", "4i", 0.3307, 0, 0.1587], ["Co", "4i", 0.3286, 0, 0.6692], ["Al", "2c", 0, 0, 0.5]], "relaxed_in": "r²SCAN", "starting_structure": "a calculated one from the Alexandria database"}, "values": {"plasma_frequency_eV": 5.72, "rms_fermi_velocity_1e5_m_per_s": 4.27, "resistivity_times_mean_free_path_1e-16_ohm_m2": 9.73, "lowest_plasma_frequency_eV": 5.4, "highest_plasma_frequency_eV": 6.05, "resistivity_times_mean_free_path_along_best_axis_1e-16_ohm_m2": 8.34, "resistivity_times_mean_free_path_along_worst_axis_1e-16_ohm_m2": 13.2, "spin_polarisation_of_current_percent": 76}, "ground_state": {"method": "r²SCAN", "program": "dft", "energy_above_hull_meV_per_atom": 58, "magnetic_order": "ferromagnetic"}, "notes_on_the_results": {"notes": ["The plasma frequency is 6.05 eV at 16° from [10−1], 5.69 along b and 5.40 at 11° from [101], with a root mean square of 5.72.", "The resistivity times λ is 8.34 × 10⁻¹⁶ Ω m² along b, 8.89 at 13° from c and 13.2 at 13° from the normal to the bc plane, with a harmonic mean of 9.73.", "The mean plasma frequency is 5.37 eV for the majority spin and 1.97 eV for the minority spin, which add in squares. In these sums the two spins have 0.15 and 0.63 states per eV and atom, with root-mean-square velocities of 9.18 and 1.63 × 10⁵ m/s. With one relaxation time, the current's spin polarisation is 76%, in favour of the majority spin."]}, "run_times": {"this_property": ["r²SCAN single point with band energies, 4 runs (6 atoms, 1,600 k-points, spin-polarised): from 23 s (bands at 427 k-points) to 34 s (bands at 426 k-points) on 16 vCPUs (AMD EPYC), summing to 1.9 min.", "BoltzTraP2, band interpolation and Boltzmann transport, 2 runs (6 atoms, 11 bands): 29 s (314 irreducible k-points) and 29 s (853 irreducible k-points) on 4 vCPUs (AMD EPYC).", "Together these used 34 vCPU-minutes."]}}